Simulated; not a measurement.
{"formula": "Cs2NaSbBr6", "space_group": "Fm-3m", "property": "effective masses", "method": {"name": "r²SCAN+rVV10 without spin–orbit coupling or phonons, as the bare bands' conductivity masses, averaged over each edge's carriers at 300 K", "program": "The DFT code and BoltzTraP2 26.3.1", "known_error": "In our tests against HSE06 with spin–orbit coupling, r²SCAN's mean masses were 8% off for the electrons of 12 semiconductors and 13% off for the holes of nine, which were mostly too light."}, "notes": ["The distance to the next band is the least at one k-point, among the states within 0.1 eV of the edge.", "Spin–orbit coupling on its heavy atoms can change the masses markedly.", "The remaining notes are on the crystal's structure and ground state.", "The gap of a halide in r²SCAN+rVV10 is typically 25 to 35% too narrow, by our tests."], "structure": {"cell": {"a": 11.242}, "sites": [["Cs", "8c", 0.25, 0.25, 0.25], ["Na", "4a", 0, 0, 0], ["Sb", "4b", 0.5, 0.5, 0.5], ["Br", "24e", 0.2526, 0, 0]], "relaxed_in": "r²SCAN+rVV10", "starting_structure": "a calculated one from the Materials Project"}, "values": {"electron_mass_mₑ": 0.46, "electron_density_of_states_mass_mₑ": 1.2, "effective_density_of_conduction_states_at_300_K_per_cm3": 3.1e+19, "conduction_bottom_at": "L", "distance_to_the_next_conduction_band_eV": 0.97, "hole_mass_mₑ": 1.9, "hole_density_of_states_mass_mₑ": 6.9, "effective_density_of_valence_states_at_300_K_per_cm3": 4.6e+20, "valence_top_at": "W", "distance_to_the_next_valence_band_eV": 0.74}, "ground_state": {"method": "r²SCAN+rVV10", "program": "dft", "energy_above_hull_meV_per_atom": 15, "magnetic_order": "none"}, "run_times": {"this_property": ["r²SCAN+rVV10 single point with band energies (10 atoms, 3×3×3 k-mesh, bands at 16 k-points): 10 s on 4 vCPUs (Intel Xeon).", "r²SCAN+rVV10 single point with band energies, 4 runs (10 atoms, 3×3×3 k-mesh): from 13 s (bands at 95 k-points) to 20 s (bands at 320 k-points) on 16 vCPUs (Intel Xeon), summing to 69 s.", "BoltzTraP2, band interpolation and Boltzmann transport (10 atoms, 4 bands, 301 irreducible k-points): 3 s on 4 vCPUs (Intel Xeon).", "Together these used 19 vCPU-minutes."]}}